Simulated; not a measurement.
{"formula": "CsMnI3", "space_group": "P6_3/mmc", "property": "surface energy and band edges", "of": {"face": "(1 0 -1 1)", "terminations": ["half a plane of I, with Mn at 0.42 Å beneath it as cut", "half a plane of I, with CsI at 1.64 Å beneath it as cut"]}, "method": {"name": "r²SCAN+U+rVV10 (U = 1.7 eV on Mn) on a slab, with HSE06 for the band edges that are marked so", "program": "dft", "known_error": "Magnets with a gap are untested, and on ten faces of other crystals ionisation energies were on average 0.8 eV too low in r²SCAN and 0.4 eV off in HSE06, and up to 1.7 and 1.1 too low. No slab in those tests had a U."}, "notes": ["The slab was started in the crystal's magnetic order, and no other was tried at the face.", "The moments are sizes, for each element's outermost atoms, however deep those lie. Each is within a sphere whose radius is about 0.4 of its atom's shortest bond, so a change in that bond at the face changes the value by that alone.", "The cut leaves half of one plane on each side, and a face that ends in a whole plane can have very different values.", "The cut breaks 12.4 Cs–I (4.08 to 4.18 Å) and 3.7 Mn–I (2.91 Å) bonds per nm², for the two new faces together.", "The slab's two sides differ, so its energy and stress are their means, and any pair of numbers is in the order of the terminations.", "With a U, the d or f electrons at a face may have several states, and no other was sought.", "The slab is bare and stoichiometric. A learned potential (PET-OMat) chose its cut and starting positions, from which r²SCAN+U+rVV10 relaxed it, with its middle held. A reconstruction may have been missed.", "The remaining notes are on the crystal's structure and ground state.", "In our tests on five chlorides and bromides, the gap in r²SCAN with a U was up to 1.5 eV too narrow.", "With spin–orbit coupling a gap in r²SCAN+U+rVV10 is usually too narrow, so it needn't be nearer the real one than the gap without.", "r²SCAN+U+rVV10 can choose the wrong magnetic order, or give one to a crystal that really has none."], "caution": "Some of these results are doubtful; see the notes after them.", "values": {"mean_surface_energy_J_per_m2": 0.22, "ionisation_energy_eV": [6.67, 6.03], "electron_affinity_eV": [3.37, 2.73], "ionisation_energy_hse06_eV": [7.01, 6.36], "electron_affinity_hse06_eV": [3.14, 2.49], "mean_tensile_surface_stress_averaged_over_directions_N_per_m": 0.1, "outer_atoms_move_out_from_slab_middle_A": [{"I": 0.59}, {"I": -0.08}], "moment_within_spheres_of_topmost_atoms_μB": [{"Mn": 4.45}, {"Mn": 4.52}], "their_moment_within_spheres_in_the_crystal_μB": [{"Mn": 4.6}, {"Mn": 4.6}]}, "structure": {"cell": {"a": 8.157, "c": 6.883}, "sites": [["Cs", "2c", "1/3", "2/3", 0.25], ["Mn", "2a", 0, 0, 0], ["I", "6h", 0.8341, 0.6682, 0.25]], "relaxed_in": "r²SCAN+U+rVV10 (U = 1.7 eV on Mn)", "starting_structure": "a measured one from the Crystallography Open Database", "slab": {"atoms": 100, "thickness_A": 24.6, "surface_cell": {"a": 10.67, "b": 15.71, "gamma": 73.6}}}, "ground_state": {"method": "r²SCAN+U+rVV10", "program": "dft", "energy_above_hull_meV_per_atom": 0, "magnetic_order": "antiferromagnetic"}, "notes_on_the_results": {"notes": ["Relaxing moves I atoms by up to 2.1 Å, so the values are of a face that has rearranged, and may no longer end as it was cut.", "The values leave out spin–orbit coupling, which takes the crystal's gap from 3.30 to 3.12 eV, and can move both band edges.", "The remaining notes are on the crystal's structure and ground state.", "The ground state's band edges weren't searched for again with spin–orbit coupling, so its gap with that may be too wide."]}, "run_times": {"this_property": ["The learned potential PET-OMat, first guess at the structure, which DFT may not use (20 atoms): 12 s on 4 vCPUs (AMD EPYC).", "The learned potential PET-OMat, screening and relaxations of candidate slabs, 4 runs: from 1.8 min (at most 96 atoms, 1 face) to 7.2 min (at most 96 atoms, 9 faces) on 16 vCPUs (AMD EPYC), summing to 15 min.", "r²SCAN+U+rVV10 relaxation in a fixed cell, 7 runs (spin-polarised, cell with vacuum): from 32 s (20 atoms, 6 k-points, 4 steps) to 7.4 min (60 atoms, 6 k-points, 11 steps) on 16 vCPUs (AMD EPYC), summing to 20 min.", "r²SCAN+U+rVV10 relaxation in a fixed cell (100 atoms, 4 k-points, spin-polarised, cell with vacuum, 5 steps): 4.3 min on 32 vCPUs (AMD EPYC).", "r²SCAN+U+rVV10 single point, 17 runs (spin-polarised): from 11 s (20 atoms, 18 k-points) to 6.3 min (100 atoms, 4 k-points, cell with vacuum) on 16 vCPUs (AMD EPYC), summing to 29 min.", "r²SCAN+U+rVV10 single point (20 atoms, 4 k-points, spin-polarised, cell with vacuum): 67 s on 4 vCPUs (AMD EPYC).", "r²SCAN+U+rVV10 single point (100 atoms, 24 k-points, spin-polarised, cell with vacuum): 41 min on 32 vCPUs (Intel Xeon).", "r²SCAN+U+rVV10 single point with band energies, 5 runs (spin-polarised): from 10 s (20 atoms, 12 k-points, bands at 1 k-point) to 19 min (100 atoms, 4 k-points, bands at 14 k-points, cell with vacuum) on 16 vCPUs (AMD EPYC), summing to 34 min.", "r²SCAN+U+rVV10 single point with band energies (20 atoms, 8 k-points, bands at 1 k-point, spin-polarised): 19 s on 4 vCPUs (AMD EPYC).", "HSE06 single point with band energies (20 atoms, 8 k-points, bands at 3 k-points, spin-polarised): 60 s on 32 vCPUs (AMD EPYC).", "HSE06 single point, 4 runs (spin-polarised, cell with vacuum): from 62 s (20 atoms, 4 k-points) to 9.4 min (60 atoms, 2 k-points) on 16 vCPUs (AMD EPYC), summing to 16 min.", "Together these used 55 vCPU-hours.", "These runs were for 5 cuts of its faces together."]}}